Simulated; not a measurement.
{"formula": "LaTa3O9", "space_group": "C2/m", "property": "spin–orbit splittings at the band edges", "method": {"name": "r²SCAN with spin–orbit coupling", "program": "dft", "known_error": "In our tests on 11 semiconductors with no atom heavier than tellurium, r²SCAN's split-off energies were typically 5% under the measured ones (in Carrier and Wei, arXiv:cond-mat/0403409), while its gaps are usually too narrow, and its spin splittings have had only one test against measurement (Sakano et al., arXiv:1205.3005)."}, "notes": ["The bands, and so the gap, were made self-consistent with spin–orbit coupling, with no atom moved.", "The crystal has an inversion, which with time reversal keeps every level twofold, so no band's spins are split.", "Coordinates of k are in the reciprocal axes of the conventional cell.", "The remaining notes are on the crystal's structure and ground state.", "The gap in r²SCAN is typically 20 to 30% too narrow, by our tests."], "values": {"r²SCAN_gap_without_the_coupling_eV": 2.86, "r²SCAN_gap_with_the_coupling_eV": 2.81, "valence_top_at": "zone-boundary point k = (1, 0, 0)", "conduction_bottom_at": "Γ", "valence_spin_splitting_meV": 0, "valence_spin_splitting_coefficient_α_eV_Å": 0, "conduction_spin_splitting_meV": 0, "conduction_spin_splitting_coefficient_α_eV_Å": 0}, "measured": ["Measured on LaTa3O9 (perovskite): band gap 3.87 eV."], "structure": {"cell": {"a": 16.651, "b": 5.541, "c": 9.689, "beta": 125.02}, "sites": [["La", "4i", 0.1681, 0, 0.0008], ["Ta", "4i", 0.0846, 0, 0.2518], ["Ta", "4i", 0.2473, 0, 0.734], ["Ta", "4i", 0.424, 0, 0.26], ["O", "2a", 0, 0, 0], ["O", "2d", 0, 0.5, 0.5], ["O", "4i", 0.1656, 0, 0.4963], ["O", "4i", 0.3248, 0, 0.0004], ["O", "8j", 0.0091, 0.2406, 0.7673], ["O", "8j", 0.165, 0.2412, 0.233], ["O", "8j", 0.1734, 0.2495, 0.7703]], "relaxed_in": "r²SCAN", "starting_structure": "a calculated one from the Materials Project"}, "ground_state": {"method": "r²SCAN", "program": "dft", "energy_above_hull_meV_per_atom": 16, "magnetic_order": "none"}, "notes_on_the_results": {"notes": ["Without the coupling, neither edge is a threefold level that lies clear of the other bands, so no split-off energy is given.", "The remaining notes are on the crystal's structure and ground state.", "The crystal lies 16 meV per atom above another structure of this formula, one built by analogy with a form of PrTa₃O₉, in space group P2_1/m.", "Another structure of this formula, a measured one (COD 1540895) in space group Pnma, lies 12 meV per atom below the crystal."]}, "run_times": {"this_property": ["r²SCAN+SOC single point with band energies (26 atoms, 36 k-points, with a search for the band edges over many further k-points): 25 s on 16 vCPUs (AMD EPYC)."]}}